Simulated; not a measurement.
{"formula": "Na3Mn2InS6", "space_group": "P-1", "property": "magnetic ordering temperature, exchange couplings and magnons", "method": {"name": "r²SCAN linear response, with a classical Monte Carlo", "program": "The DFT code and UppASD 6.0.2"}, "notes": ["These values belong to the calculated collinear order, which may well not be the real one, and another order would have others.", "The spins are turned slightly, with all the electrons free to relax, and the energy is mapped on E = −Σ J e·e over pairs of unit vectors, so a positive J favours parallel spins.", "The magnons are from linear spin-wave theory without anisotropy.", "The Curie–Weiss temperature is much rougher than an ordering temperature, and can have the wrong sign where couplings compete.", "A coupling's neighbours are the number of such pairs that an atom of its first site has, on average.", "With the same couplings, quantum spins S would have mean-field and Curie–Weiss temperatures (S + 1)/S times as large as these classical ones.", "The remaining notes are on the crystal's structure and ground state.", "r²SCAN can choose the wrong magnetic order, or give one to a crystal that really has none."], "caution": "Some of these results are doubtful; see the notes after them.", "structure": {"cell": {"a": 6.311, "b": 6.321, "c": 6.836, "alpha": 81.3, "beta": 72.72, "gamma": 64.36}, "sites": [["Na", "1a", 0, 0, 0], ["Na", "2i", 0.3359, 0.3279, 0.0069], ["Mn", "2i", 0.1693, 0.6635, 0.4979], ["In", "1f", 0.5, 0, 0.5], ["S", "2i", 0.0717, 0.3611, 0.7016], ["S", "2i", 0.2483, 0.9688, 0.2827], ["S", "2i", 0.3962, 0.673, 0.7166]], "relaxed_in": "r²SCAN", "starting_structure": "a calculated one from the Alexandria database"}, "values": {"neel_temperature_K": 40, "mean_field_temperature_K": 106, "curie_weiss_temperature_K": -125, "model_keeps_the_order": true, "magnon_bandwidth_meV": 13, "fastest_magnon_speed_km_per_s": 5.8, "slowest_magnon_speed_km_per_s": 1.1, "mean_spins_with_what_they_induce_μB": {"Mn": 3.95}, "chief_couplings": [{"pair": "Mn–Mn", "distance_Å": 3.55, "neighbours": 1, "spins": "opposed", "J_meV": -10.4}, {"pair": "Mn–Mn", "distance_Å": 3.78, "neighbours": 1, "spins": "opposed", "J_meV": -9.6}, {"pair": "Mn–Mn", "distance_Å": 3.85, "neighbours": 1, "spins": "opposed", "J_meV": -9.5}, {"pair": "Mn–Mn", "distance_Å": 6.32, "neighbours": 4, "spins": "parallel", "J_meV": -0.5}, {"pair": "Mn–Mn", "distance_Å": 6.73, "neighbours": 2, "spins": "parallel", "J_meV": -0.45}, {"pair": "Mn–Mn", "distance_Å": 7.14, "neighbours": 1, "spins": "opposed", "J_meV": -2.3}, {"pair": "Mn–Mn", "distance_Å": 7.63, "neighbours": 1, "spins": "opposed", "J_meV": 1.0}, {"pair": "Mn–Mn", "distance_Å": 7.81, "neighbours": 2, "spins": "parallel", "J_meV": 0.33}, {"pair": "Mn–Mn", "distance_Å": 7.81, "neighbours": 1, "spins": "opposed", "J_meV": -0.08}]}, "ground_state": {"method": "r²SCAN", "program": "dft", "energy_above_hull_meV_per_atom": 27, "magnetic_order": "antiferromagnetic", "kind_of_order_is_decided_in_this_method": null}, "notes_on_the_results": {"notes": ["In this calculation it is an insulator.", "All of one atom's couplings add up to: Mn +27.3 meV. In such a sum each counts as positive where it favours this order. The model fades them out between 7 and 14 Å, and each sum is of the faded ones, though the chief couplings are given whole. In the model, parallel spins lie 30 meV per spin above this order, with the structure held.", "In the model this order is stable against every small turn, so no spiral, canting or other order lies lower.", "In one direction its order has next to no stiffness, since its layers or chains are hardly coupled or since couplings cancel, and a lone layer or chain of such spins never quite orders. So the Monte Carlo's figure is only an estimate: the temperature at which the order spreads across the finite sample that was simulated, or across one of its layers. Whether and where the real crystal orders would depend on its anisotropy and on quantum fluctuations, which are left out.", "The response is on a k-mesh of 60 points, with a smearing of 0.05 eV.", "For Cr, Mn, Fe and Ni, r²SCAN's couplings are usually too strong (judging by Alaei et al., arXiv:2504.15764). Classical spins order too low, which partly hides that in the temperature.", "The remaining notes are on the crystal's structure and ground state.", "Whether the kind of order is decided isn't given, since it didn't pass our checks.", "The crystal's relaxation began in space group C2/m with 12 atoms in the primitive cell, and didn't keep that symmetry.", "Against the structure on which the magnetic orders were first compared, the lowest one's relaxation strains the crystal by up to 4.9% and shifts atoms by up to 0.18 Å.", "Without a U, the gap in r²SCAN of a compound with moments on an open d shell can be several times too narrow."]}, "run_times": {"this_property": ["r²SCAN single point (24 atoms, 48 k-points, spin-polarised, light settings): 46 s on 16 vCPUs (Intel Xeon).", "r²SCAN single point with exchange couplings (24 atoms, 60 k-points, spin-polarised): 11 min on 16 vCPUs (Intel Xeon).", "UppASD, classical Heisenberg Monte Carlo temperature scan with the model's ground state and spin waves (4 spins and 194 couplings per cell, supercells of some thousands of spins): 96 s on 2 vCPUs (AMD EPYC).", "Together these used 3.2 vCPU-hours."]}}